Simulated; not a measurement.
{"material": "Cu₃Au(111) on SrO(110) (rock salt structure)", "family": "metal films on oxides and halides", "design": {"metal": "Cu3Au(111)", "substrate": "SrO(110)"}, "interface": "Cu₃Au(111) on SrO(110) (rock salt structure)", "metal_structure": "L1₂", "model": "A clean film on a clean face, at 0 K. It is strained to a common cell with at least six of its atoms to a layer, and never to a smaller one or a multiple of that, even where the two lattices match, so it usually meets the face at many different sites. The work of adhesion is the work to part them, or twice the metal's surface energy if that is less. The contact angle follows from it by the Young–Dupré equation.", "method": "r²SCAN+rVV10 with PAW at 450 eV, in the DFT code. The learned potential PET-MAD searched for the face's reconstruction and the film's placing, and DFT relaxed the lowest that it found, with the ceramic's lower half held and the film's outer layers rigid. There is no dipole correction. Each material's crystal and surface energy, and an insulator's band edges, were calculated once beforehand, and aren't among this design's timed runs.", "check_against_measurements": {"summary": "The work of adhesion was compared with published wetting, mostly read at second hand (Harding 1970, Ogino 1973, Li 1992, Gladkikh 2015, and others). Nearly all is of liquid drops, whose works were divided by 0.78, the median ratio of the liquids' measured tensions to the calculated surface energies. On 46 pairs, changes were 0.73 J/m² off, against 0.84 for predicting none, but changes of substrate alone were no better than predicting none, and Fe, Co and Ni on silica came out about 1 J/m² too low. So the least change is supported only for a change of metal. A single contact angle, fitted to all pairs, does better, at 0.60. Pairs that reacted in the laboratory were left out, though some are allowed here, such as Ti on MgO. The angle was not scored, and the height and the barrier are unchecked. Three pairs that were found later, on Y₂O₃ and BaTiO₃, were missed by 0.4 to 0.6 J/m², and leave those figures nearly as they are. Only 16 of the listed crystals were compared, so the rest are unchecked, as are films of Sb, Bi and compounds.", "properties": {"work of adhesion": {"bar": "missed, with an error in a change of 0.73 J/m² where at most 0.45 was allowed, and 73% of signs right where 80% were needed", "least_change_taken_as_resolved": "0.8 J/m²"}}, "failed": {"a work of adhesion's change between two substrates": "an error in a change of 0.68 J/m², against a bar of 0.45 and 0.60 for predicting no change"}}, "warnings": ["The film is perfectly ordered, and none of its elements is let gather at a face. Its contact angle is only formal."], "work_of_adhesion_J_per_m2": 1.27, "work_to_part_J_per_m2": 1.27, "work_to_part_before_sides_relax_J_per_m2": 1.99, "work_to_part_by_PET_MAD_J_per_m2": 0.95, "given_back_as_sides_relax_J_per_m2": {"film": 0.66, "ceramic": 0.06}, "contact_angle_degrees": 103, "metal_surface_energy_J_per_m2": 1.63, "ceramic_surface_energy_mean_of_both_faces_J_per_m2": 1.51, "first_layer_above_highest_ceramic_atom_angstrom": 2.52, "first_layer_to_nearest_ceramic_atom": {"Au–O": {"least_angstrom": 2.63, "mean_angstrom": 3.4, "film_atoms": 4, "film_atoms_near_the_least": 1, "near_means_within_angstrom": 0.35}, "Au–Sr": {"least_angstrom": 2.99, "mean_angstrom": 3.22, "film_atoms": 4, "film_atoms_near_the_least": 2, "near_means_within_angstrom": 0.35}, "Cu–O": {"least_angstrom": 1.9, "mean_angstrom": 3.04, "film_atoms": 12, "film_atoms_near_the_least": 4, "near_means_within_angstrom": 0.35}, "Cu–Sr": {"least_angstrom": 2.93, "mean_angstrom": 3.21, "film_atoms": 12, "film_atoms_near_the_least": 7, "near_means_within_angstrom": 0.35}}, "in_the_top_angstrom_of_a_cell_of_the_bare_face": "1 Sr and 1 O", "area_angstrom2": 93.4, "film_principal_strains": [-0.0017, -0.0218], "angle_as_laid_between_film_shortest_in_plane_bond_and_face_shortest_repeat_degrees": 29.5, "k_mesh": [5, 2, 1], "electron_barrier_with_HSE06_edges_eV": 1.99, "ceramic_HSE06_gap_on_its_mesh_eV": 4.79, "barrier_range_over_the_middle_atoms_eV": 0.78, "barrier_definition": "The bulk's HSE06 conduction edge, lined up on the electrostatic potential at the slab's middle atoms, less the slab's r²SCAN+rVV10 Fermi level. The range is the span of those atoms' line-ups. That span is between single sites of a thin, relaxed slab, and isn't the mean's error. In 173 test designs the innermost atoms alone moved the mean by at most about 0.25 eV.", "bulk_HSE06_and_r2SCAN_edges_seconds_on_16_CPUs": 6, "crystals": ["Cu₃Au is indexed in Pm-3m, with a = 3.716 Å, as DFT relaxed it. It started from the Crystallography Open Database's entry 9013496, which PET-MAD relaxed first."], "structure_relaxed_by_PET_MAD": {"cell_angstrom": [[0.0, 5.14, 0.0], [-18.174, 0.0, 0.0], [0.0, 0.0, 27.376]], "elements": ["O", "O", "O", "O", "O", "Sr", "Sr", "Sr", "Sr", "Sr", "O", "O", "O", "O", "O", "Sr", "Sr", "Sr", "Sr", "Sr", "O", "O", "O", "O", "O", "Sr", "Sr", "Sr", "Sr", "Sr", "O", "O", "O", "O", "O", "Sr", "Sr", "Sr", "Sr", "Sr", "O", "O", "O", "O", "O", "Sr", "Sr", "Sr", "Sr", "Sr", "Cu", "Cu", "Cu", "Cu", "Cu", "Cu", "Cu", "Cu", "Cu", "Cu", "Cu", "Cu", "Au", "Au", "Au", "Au", "Cu", "Cu", "Cu", "Cu", "Cu", "Cu", "Cu", "Cu", "Cu", "Cu", "Cu", "Cu", "Au", "Au", "Au", "Au", "Cu", "Cu", "Cu", "Cu", "Cu", "Cu", "Cu", "Cu", "Cu", "Cu", "Cu", "Cu", "Au", "Au", "Au", "Au", "Cu", "Cu", "Cu", "Cu", "Cu", "Cu", "Cu", "Cu", "Cu", "Cu", "Cu", "Cu", "Au", "Au", "Au", "Au"], "positions_angstrom": [[-14.539, 2.57, 5.587], [-10.905, 2.57, 5.587], [-7.27, 2.57, 5.587], [-3.635, 2.57, 5.587], [-0.0, 2.57, 5.587], [-14.54, 5.14, 5.5], [-10.905, 5.14, 5.5], [-7.271, 5.14, 5.5], [-3.636, 5.14, 5.5], [-0.001, 5.14, 5.5], [-12.723, 5.14, 7.137], [-9.088, 5.14, 7.137], [-5.453, 5.14, 7.137], [-1.818, 5.14, 7.137], [-16.357, 5.14, 7.137], [-12.722, 2.57, 7.178], [-9.088, 2.57, 7.178], [-5.453, 2.57, 7.178], [-1.818, 2.57, 7.178], [-16.357, 2.57, 7.178], [-14.539, 2.57, 9.046], [-10.904, 2.57, 9.046], [-7.27, 2.57, 9.046], [-3.635, 2.57, 9.046], [0.0, 2.57, 9.046], [-14.539, 0.0, 9.046], [-10.904, 0.0, 9.046], [-7.27, 0.0, 9.046], [-3.635, 0.0, 9.046], [0.0, 0.0, 9.046], [-12.722, 0.052, 10.905], [-9.095, 0.049, 10.902], [-5.452, -0.019, 10.874], [-1.809, -0.078, 10.92], [-16.363, 0.005, 10.884], [-12.707, 2.622, 10.91], [-9.1, 2.619, 10.91], [-5.455, 2.552, 10.848], [-1.807, 2.495, 10.9], [-16.35, 2.575, 10.854], [-14.611, 2.706, 12.609], [-10.906, 2.644, 12.522], [-7.196, 2.694, 12.606], [-3.659, 2.378, 12.544], [0.049, 2.457, 12.576], [-14.526, 0.102, 12.576], [-10.906, 0.069, 12.672], [-7.29, 0.087, 12.566], [-3.652, -0.165, 12.62], [0.015, -0.104, 12.644], [-17.718, 7.484, 14.439], [-31.337, 4.195, 15.471], [-26.795, 6.702, 15.437], [-22.25, 4.379, 15.624], [-20.238, 6.122, 15.317], [-33.296, 2.828, 14.486], [-28.953, 5.446, 15.604], [-24.796, 2.812, 14.477], [-17.996, 5.306, 15.68], [-31.308, 6.751, 15.415], [-26.812, 4.207, 15.441], [-22.241, 7.391, 14.412], [-19.884, 3.522, 15.28], [-33.644, 5.492, 15.434], [-29.056, 2.872, 15.116], [-24.484, 5.435, 15.385], [-19.019, 4.319, 17.66], [-32.758, 6.952, 17.526], [-28.157, 4.234, 17.61], [-23.343, 7.408, 16.567], [-21.244, 3.196, 17.601], [-16.73, 5.675, 17.722], [-30.409, 3.016, 17.484], [-25.923, 5.568, 17.58], [-18.98, 6.961, 17.42], [-32.777, 4.311, 17.608], [-28.161, 6.91, 17.541], [-23.634, 4.498, 17.692], [-21.39, 5.808, 17.588], [-16.761, 3.066, 16.705], [-30.481, 5.592, 17.614], [-25.749, 2.976, 17.477], [-20.561, 6.932, 19.73], [-34.192, 4.362, 19.73], [-29.648, 6.932, 19.73], [-25.105, 4.362, 19.73], [-18.29, 3.077, 19.73], [-31.92, 5.647, 19.73], [-27.376, 3.077, 19.73], [-22.833, 5.647, 19.73], [-20.561, 4.362, 19.73], [-34.192, 6.932, 19.73], [-29.648, 4.362, 19.73], [-25.105, 6.932, 19.73], [-18.29, 5.647, 19.731], [-31.92, 3.077, 19.731], [-27.376, 5.647, 19.731], [-22.833, 3.077, 19.731], [-17.532, 6.932, 21.876], [-31.163, 4.362, 21.876], [-26.619, 6.932, 21.876], [-22.076, 4.362, 21.876], [-19.804, 5.647, 21.876], [-33.434, 3.077, 21.876], [-28.891, 5.647, 21.876], [-24.348, 3.077, 21.876], [-17.532, 4.362, 21.876], [-31.163, 6.932, 21.876], [-26.619, 4.362, 21.876], [-22.076, 6.932, 21.876], [-19.804, 3.077, 21.876], [-33.434, 5.647, 21.876], [-28.891, 3.077, 21.876], [-24.348, 5.647, 21.876]]}, "structure_relaxed_by_DFT": {"cell_angstrom": [[0.0, 5.14, 0.0], [-18.174, 0.0, 0.0], [0.0, 0.0, 27.376]], "elements": ["O", "O", "O", "O", "O", "Sr", "Sr", "Sr", "Sr", "Sr", "O", "O", "O", "O", "O", "Sr", "Sr", "Sr", "Sr", "Sr", "O", "O", "O", "O", "O", "Sr", "Sr", "Sr", "Sr", "Sr", "O", "O", "O", "O", "O", "Sr", "Sr", "Sr", "Sr", "Sr", "O", "O", "O", "O", "O", "Sr", "Sr", "Sr", "Sr", "Sr", "Cu", "Cu", "Cu", "Cu", "Cu", "Cu", "Cu", "Cu", "Cu", "Cu", "Cu", "Cu", "Au", "Au", "Au", "Au", "Cu", "Cu", "Cu", "Cu", "Cu", "Cu", "Cu", "Cu", "Cu", "Cu", "Cu", "Cu", "Au", "Au", "Au", "Au", "Cu", "Cu", "Cu", "Cu", "Cu", "Cu", "Cu", "Cu", "Cu", "Cu", "Cu", "Cu", "Au", "Au", "Au", "Au", "Cu", "Cu", "Cu", "Cu", "Cu", "Cu", "Cu", "Cu", "Cu", "Cu", "Cu", "Cu", "Au", "Au", "Au", "Au"], "positions_angstrom": [[-14.539, 2.57, 5.587], [-10.905, 2.57, 5.587], [-7.27, 2.57, 5.587], [-3.635, 2.57, 5.587], [-0.0, 2.57, 5.587], [-14.54, 5.14, 5.5], [-10.905, 5.14, 5.5], [-7.271, 5.14, 5.5], [-3.636, 5.14, 5.5], [-0.001, 5.14, 5.5], [-12.723, 5.14, 7.137], [-9.088, 5.14, 7.137], [-5.453, 5.14, 7.137], [-1.818, 5.14, 7.137], [-16.357, 5.14, 7.137], [-12.722, 2.57, 7.178], [-9.088, 2.57, 7.178], [-5.453, 2.57, 7.178], [-1.818, 2.57, 7.178], [-16.357, 2.57, 7.178], [-14.539, 2.57, 9.046], [-10.904, 2.57, 9.046], [-7.27, 2.57, 9.046], [-3.635, 2.57, 9.046], [0.0, 2.57, 9.046], [-14.539, 0.0, 9.046], [-10.904, 0.0, 9.046], [-7.27, 0.0, 9.046], [-3.635, 0.0, 9.046], [0.0, 0.0, 9.046], [-12.719, 0.055, 10.891], [-9.092, 0.052, 10.89], [-5.45, -0.017, 10.868], [-1.808, -0.08, 10.915], [-16.357, 0.004, 10.875], [-12.707, 2.625, 10.895], [-9.099, 2.622, 10.897], [-5.456, 2.555, 10.837], [-1.806, 2.494, 10.887], [-16.349, 2.574, 10.839], [-14.616, 2.719, 12.593], [-10.905, 2.654, 12.497], [-7.183, 2.708, 12.597], [-3.663, 2.378, 12.519], [0.06, 2.456, 12.551], [-14.516, 0.109, 12.556], [-10.904, 0.073, 12.654], [-7.293, 0.092, 12.548], [-3.65, -0.153, 12.606], [0.021, -0.111, 12.624], [-17.753, 7.472, 14.417], [-31.34, 4.206, 15.47], [-26.809, 6.709, 15.439], [-22.258, 4.412, 15.594], [-20.229, 6.131, 15.322], [-33.299, 2.838, 14.456], [-28.978, 5.46, 15.576], [-24.796, 2.808, 14.458], [-17.995, 5.304, 15.653], [-31.312, 6.766, 15.42], [-26.82, 4.216, 15.436], [-22.205, 7.425, 14.384], [-19.892, 3.541, 15.276], [-33.643, 5.505, 15.411], [-29.054, 2.887, 15.116], [-24.506, 5.443, 15.369], [-19.029, 4.334, 17.634], [-32.77, 6.944, 17.524], [-28.172, 4.23, 17.573], [-23.33, 7.407, 16.54], [-21.252, 3.196, 17.569], [-16.747, 5.66, 17.681], [-30.426, 3.006, 17.482], [-25.931, 5.551, 17.558], [-19.004, 6.97, 17.426], [-32.787, 4.314, 17.584], [-28.175, 6.9, 17.528], [-23.635, 4.488, 17.657], [-21.404, 5.806, 17.57], [-16.779, 3.065, 16.684], [-30.489, 5.583, 17.594], [-25.743, 2.96, 17.453], [-20.563, 6.925, 19.691], [-34.193, 4.355, 19.691], [-29.65, 6.925, 19.691], [-25.106, 4.355, 19.691], [-18.291, 3.07, 19.691], [-31.921, 5.64, 19.691], [-27.378, 3.07, 19.691], [-22.835, 5.64, 19.691], [-20.563, 4.355, 19.691], [-34.193, 6.925, 19.691], [-29.65, 4.355, 19.691], [-25.106, 6.925, 19.691], [-18.291, 5.64, 19.692], [-31.921, 3.07, 19.692], [-27.378, 5.64, 19.692], [-22.835, 3.07, 19.692], [-17.534, 6.925, 21.837], [-31.164, 4.355, 21.837], [-26.621, 6.925, 21.837], [-22.077, 4.355, 21.837], [-19.806, 5.64, 21.837], [-33.436, 3.07, 21.837], [-28.892, 5.64, 21.837], [-24.349, 3.07, 21.837], [-17.534, 4.355, 21.837], [-31.164, 6.925, 21.837], [-26.621, 4.355, 21.837], [-22.077, 6.925, 21.837], [-19.806, 3.07, 21.837], [-33.436, 5.64, 21.837], [-28.892, 3.07, 21.837], [-24.349, 5.64, 21.837]]}, "run_times": ["search of a film's placings with PET-MAD (114 atoms): 92 s on 16 vCPUs (AMD EPYC).", "r²SCAN+rVV10 relaxation of a slab, 5 runs (50 to 114 atoms): 30 to 4,528 s each on 16 vCPUs (AMD EPYC, Intel Xeon).", "r²SCAN+rVV10 levels of a slab (114 atoms): 201 s on 16 vCPUs (Intel Xeon)."]}